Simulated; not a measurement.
{"formula": "AgIn2AsS2", "space_group": "I-4m2", "property": "electronic permittivity and Born charges", "method": {"name": "HSE06 perturbation theory, with the ions held, on the structure from r²SCAN+rVV10", "program": "dft", "known_error": "In our tests of HSE06 on 19 crystals without moments, the electronic permittivity was typically 2% from the measured one, and at worst 35% too low."}, "notes": ["The indices and the reflectance, at normal incidence, hold well below the gap and above the vibrations, and the polarisability is by Clausius and Mossotti's relation. A single permittivity is a mean over directions, and the single index and the reflectance follow from the mean electronic permittivity. The principal indices are listed lowest first, and the birefringence is their spread.", "Tensors have x along a and y in the plane of a and b, and a Born tensor is that of the atom at its site's listed position, with a row for each direction of the field.", "The structure's stability wasn't tested in HSE06.", "The remaining notes are on the crystal's structure and ground state.", "r²SCAN+rVV10 puts Cu's and Ag's filled d levels too high, so such a compound's gap is typically 0.6 to 1.1 eV too narrow, and can close."], "caution": "Some of these results are doubtful; see the notes after them.", "values": {"electronic_permittivity": 7.56, "refractive_index": 2.75, "principal_refractive_indices": [2.681, 2.784, 2.784], "birefringence": 0.104, "reflectance_below_the_gap": 0.218, "electronic_polarisability_Å3_per_formula_unit": 25.1, "electronic_permittivity_tensor": [[7.75, 0, 0], [0, 7.75, 0], [0, 0, 7.19]], "born_charges_e": [{"site": "Ag", "mean": 1.25, "tensor": [[1.14, 0, 0], [0, 1.14, 0], [0, 0, 1.48]]}, {"site": "In", "mean": 2.67, "tensor": [[2.89, 0, 0], [0, 2.85, 0], [0, 0, 2.26]]}, {"site": "As", "mean": -2.02, "tensor": [[-2.1, 0, 0], [0, -2.1, 0], [0, 0, -1.84]]}, {"site": "S", "mean": -2.28, "tensor": [[-1.7, 0, 0], [0, -3.06, 0], [0, 0, -2.09]]}]}, "structure": {"cell": {"a": 4.153, "c": 17.762}, "sites": [["Ag", "2a", 0, 0, 0], ["In", "4e", 0, 0, 0.3378], ["As", "2c", 0, 0.5, 0.25], ["S", "4f", 0, 0.5, 0.5826]], "relaxed_in": "r²SCAN+rVV10", "starting_structure": "a calculated one, made by putting other elements into a structure from the Materials Project or the Crystallography Open Database and relaxing it with the learned potential PET-OMat"}, "ground_state": {"method": "r²SCAN+rVV10", "program": "dft", "energy_above_hull_meV_per_atom": 54, "magnetic_order": "none"}, "notes_on_the_results": {"notes": ["Where the gap without exact exchange is narrow or closed, as it is here, HSE06's electronic permittivity can be far off."]}, "run_times": {"this_property": ["HSE06 single point (6 atoms, 64 k-points): 17 s on 16 vCPUs (AMD EPYC).", "HSE06 DFPT permittivity and Born charges with their ground state (6 atoms, 64 k-points): 16 min on 16 vCPUs (AMD EPYC).", "HSE06 DFPT permittivity and Born charges with their ground state (6 atoms, 243 k-points, 1,176-point non-uniform k-mesh for the field's response in a reduced basis, 18-point k-mesh for the exact exchange in that response): 18 min on 32 vCPUs (Intel Xeon).", "Together these used 14 vCPU-hours."]}}